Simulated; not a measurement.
{"formula": "NdIr2B2", "space_group": "Fddd", "property": "plasma frequency and Fermi velocity", "method": {"name": "r²SCAN", "program": "Our DFT code and BoltzTraP2 26.3.1", "known_error": "In our tests on 28 metals, its plasma frequencies missed the measured ones by 13% in the median and were mostly too high, most of all in the magnets Fe and FeSn, at 1.7 and 2.6 times the measured."}, "notes": ["BoltzTraP2 interpolated the bands from 636 irreducible k-points. The sums over the Fermi surface are at 300 K, without spin–orbit coupling. The plasma frequency is Drude's, unscreened. All electrons are taken to have one mean free path λ, which isn't calculated. Correlations that make electrons heavier are left out.", "The remaining notes are on the crystal's structure and ground state.", "Nd is calculated as trivalent, with its 4f electrons held in the core, so their moment and levels are left out. Its PAW file is pslibrary's, regenerated with an added f projector that was set by agreement with VASP.", "The ground state's values with spin–orbit coupling are our DFT code's without it, plus the changes that VASP finds in r²SCAN, since our DFT code can't add it with our PAW files that hold 4f electrons in the core."], "caution": "The crystal's structure or ground state is in some doubt; see the notes after the results.", "structure": {"origin_choice": 2, "cell": {"a": 6.052, "b": 9.384, "c": 10.576}, "sites": [["Nd", "8a", 0.125, 0.125, 0.125], ["Ir", "16g", 0.125, 0.125, 0.4948], ["B", "16f", 0.125, 0.4461, 0.125]], "relaxed_in": "r²SCAN", "starting_structure": "a calculated one from the Materials Project"}, "values": {"plasma_frequency_eV": 3.89, "rms_fermi_velocity_1e5_m_per_s": 4.56, "resistivity_times_mean_free_path_1e-16_ohm_m2": 16.2, "lowest_plasma_frequency_eV": 3.25, "highest_plasma_frequency_eV": 4.79, "resistivity_times_mean_free_path_along_best_axis_1e-16_ohm_m2": 11.3, "resistivity_times_mean_free_path_along_worst_axis_1e-16_ohm_m2": 22.2}, "ground_state": {"method": "r²SCAN", "program": "our DFT code", "energy_above_hull_meV_per_atom": 0, "magnetic_order_without_4f_moments": "none"}, "notes_on_the_results": {"notes": ["The plasma frequency is 4.79 eV along a, 3.45 along b and 3.25 along c, with a root mean square of 3.89. On their own k-mesh, these sums have 0.42 states per eV and atom at the Fermi level.", "The resistivity times λ is 11.3 × 10⁻¹⁶ Ω m² along a, 19.1 along b and 22.2 along c, with a harmonic mean of 16.2.", "The remaining notes are on the crystal's structure and ground state.", "Learned potentials relaxed some other structures of this formula and put them higher, and DFT didn't calculate them, so one may still be lower."]}, "run_times": {"this_property": ["Our DFT code, r²SCAN single point with band energies, 5 runs (10 atoms, 7×7×7 k-mesh): from 9 s (bands at 99 k-points) to 15 s (bands at 636 k-points) on 16 vCPUs (AMD EPYC), summing to 62 s.", "BoltzTraP2, band interpolation and Boltzmann transport, 3 runs (10 atoms, 5 bands): from 4 s (99 irreducible k-points) to 6 s (636 irreducible k-points) on 4 vCPUs (AMD EPYC), summing to 14 s.", "Together these used 17 vCPU-minutes."]}}